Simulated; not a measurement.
{"formula": "Cs2TlHCl6", "space_group": "I4mm", "property": "spin–orbit splittings at the band edges", "method": {"name": "r²SCAN with spin–orbit coupling", "program": "dft", "known_error": "In our tests on 11 semiconductors with no atom heavier than tellurium, r²SCAN's split-off energies were typically 5% under the measured ones (in Carrier and Wei, arXiv:cond-mat/0403409), while its gaps are usually too narrow, and its spin splittings have had only one test against measurement (Sakano et al., arXiv:1205.3005)."}, "notes": ["The bands, and so the gap, were made self-consistent with spin–orbit coupling, with no atom moved.", "Coordinates of k are in the reciprocal axes of the conventional cell.", "The remaining notes are on the crystal's structure and ground state.", "The gap of a halide in r²SCAN+rVV10 is typically 25 to 35% too narrow, by our tests."], "structure": {"cell": {"a": 7.666, "c": 9.827}, "sites": [["Cs", "4b", 0, 0.5, 0], ["Tl", "2a", 0, 0, 0.2077], ["H", "2a", 0, 0, 0.6854], ["Cl", "2a", 0, 0, 0.5536], ["Cl", "2a", 0, 0, 0.9533], ["Cl", "8c", 0.2301, 0.2301, 0.2566]], "relaxed_in": "r²SCAN+rVV10", "starting_structure": "a calculated one from the Alexandria database"}, "values": {"r²SCAN_gap_without_the_coupling_eV": 2.48, "r²SCAN_gap_with_the_coupling_eV": 2.47, "valence_top_at": "near k = (0.42, 0, 0.08)", "conduction_bottom_at": "Γ", "valence_spin_splitting_meV": 25, "conduction_spin_splitting_meV": 0, "conduction_spin_splitting_coefficient_α_eV_Å": "under 0.05"}, "ground_state": {"method": "r²SCAN+rVV10", "program": "dft", "energy_above_hull_meV_per_atom": 18, "magnetic_order": "none"}, "notes_on_the_results": {"notes": ["Without the coupling, neither edge is a threefold level that lies clear of the other bands, so no split-off energy is given.", "Spins at the valence edge: the band's two branches lie 25 meV apart. The edge is a valley away from the k-points at which time reversal makes them meet, so it has no linear coefficient. Of such points the band comes nearest to the edge at the zone-boundary point k = (0.5, 0, 0.5), 8.8 meV lower, near which its branches part by 2αk, with α of 0.06 eV Å roughly across [1 0 0] and next to nothing along it.", "Spins at the conduction edge: the band's two branches lie within 1 meV of each other. Near Γ they have no splitting that is linear in k, or one with a coefficient under 0.05 eV Å. The fit gives about 0.027, which is too small to be resolved here."]}, "run_times": {"this_property": ["r²SCAN single point, 2 runs (10 atoms): 6 s (45 k-points) and 8 s (5×5×5 k-mesh) on 4 vCPUs (Intel Xeon).", "r²SCAN single point with band energies, 3 runs (10 atoms, 45 k-points): from 10 s (bands at 15 k-points) to 16 s (bands at 38 k-points) on 4 vCPUs (Intel Xeon), summing to 37 s.", "r²SCAN+SOC single point with band energies (10 atoms, 45 k-points, with a search for the band edges over many further k-points): 27 s on 16 vCPUs (Intel Xeon).", "Together these used 11 vCPU-minutes."]}}